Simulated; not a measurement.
{"formula": "CoGaRhS4", "space_group": "P4_122", "property": "orbital make-up of the electronic states", "method": {"name": "r²SCAN, with Löwdin's projections of the states", "program": "our DFT code", "known_error": "In our tests on 61 crystals, our DFT code and VASP agreed within 0.05 eV on a centre and 1 point on a share nine times in ten, but another choice of orbitals often changes a share by 10 to 60% of itself, and typically moves a centre by 0.1 eV, or by 0.3 for an early metal's d and 0.7 for a metal's p."}, "notes": ["Our DFT code projects the states on free atoms' orbitals, made orthogonal by Löwdin's method, and our own script averages over energy, so counts and shares are approximate.", "A shell's centre is the mean energy of the middle 80% of its filled states, over all its element's atoms, and its marks are the means around their 10% and 90% points. Its count includes its share of the bonds, so a formally empty shell has one too.", "Energies are from the Fermi level, and states are counted down to −12 eV, or −17 for Ga 4s, Ga 4p and S 3p. A shell may have gaps between its marks, so its centre is a mean and needn't be a level. Weight in a distant band can pull a mark far out, and the centre too.", "Densities of states are of both spins, and are converged to about 5%, except beside narrow peaks and in dips. Those at the Fermi level are averaged over about 0.1 eV, so beside a steep edge they take in its tail.", "The rest of the states lies in shells that aren't named, such as most elements' outer s, or in no orbital, as between the atoms. Most metals' empty p shells aren't projected on, so their neighbours' counts and shares take in part of that weight.", "The remaining notes are on the crystal's structure and ground state.", "Without a U, r²SCAN can turn an insulating sulfide or selenide with moments into a metal, as r²SCAN did GaV₄S₈ in our tests, though most such metals had no gap in HSE06 either.", "r²SCAN can give a metal moments that are too large, or that the real one lacks, and can choose the wrong order."], "values": {"filled_shells": {"Co 3d": {"electrons_per_atom": 7.7, "centre_eV": -1.92, "lower_mark_eV": -4.7, "upper_mark_eV": -0.8}, "Ga 4s": {"electrons_per_atom": 1.0, "centre_eV": -8.48, "lower_mark_eV": -14.8, "upper_mark_eV": -3.2}, "Ga 4p": {"electrons_per_atom": 1.7, "centre_eV": null, "lower_mark_eV": null, "upper_mark_eV": -2.0}, "Rh 4d": {"electrons_per_atom": 7.8, "centre_eV": -3.45, "lower_mark_eV": -6.1, "upper_mark_eV": -1.6}, "S 3p": {"electrons_per_atom": 4.5, "centre_eV": -4.59, "lower_mark_eV": -7.1, "upper_mark_eV": -1.8}}, "states_at_the_fermi_level_per_eV_per_atom": 0.26, "mean_states_per_eV_per_atom_in_ranges_from_the_fermi_level": {"−1.5 to 0 eV": 0.54, "−0.3 to 0 eV": 0.24, "0 to 0.3 eV": 0.25, "0 to 1.5 eV": 0.44}, "shares_at_the_fermi_level_percent": {"Co 3d": 42, "S 3p": 34, "Rh 4d": 8, "Ga 4p": 5, "Ga 4s": 2, "the rest": 9}, "states_at_the_fermi_level_per_eV_per_atom_of_its_element": {"Co 3d": 0.76, "Ga 4s": 0.029, "Ga 4p": 0.094, "Rh 4d": 0.14, "S 3p": 0.15}}, "structure": {"cell": {"a": 6.936, "c": 9.875}, "sites": [["Co", "4a", 0, 0.2473, 0], ["Ga", "4c", 0.2501, 0.2501, 0.375], ["Rh", "4b", 0.5, 0.2457, 0], ["S", "8d", 0.0199, 0.244, 0.7645], ["S", "8d", 0.2441, 0.4721, 0.9895]], "relaxed_in": "r²SCAN", "starting_structure": "a calculated one from the Open Quantum Materials Database"}, "ground_state": {"method": "r²SCAN", "program": "our DFT code", "energy_above_hull_meV_per_atom": 58, "magnetic_order": "ferromagnetic"}, "notes_on_the_results": {"notes": ["Part of Ga 4p lies far down, among the s bands, which pull its lower mark down to −14.6 eV, and can pull its centre too, which comes out at −7.38 eV, so neither is given as a value.", "Within 1.5 eV of the Fermi level the density of states, per eV and atom and averaged over about 0.1 eV, is highest (1.16) at −1.10 eV. Within 1.5 eV of the Fermi level it is lowest (0.10) at −0.55 eV."]}, "run_times": {"this_property": ["Our DFT code, r²SCAN single point with density of states (28 atoms, 100 k-points, 700-point k-mesh for the density of states, spin-polarised): 2.7 min on 16 vCPUs (AMD EPYC)."]}}